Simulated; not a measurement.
{"formula": "RbCrUO6(OH)·H2O", "space_group": "P2_1/c", "property": "band gap", "method": {"name": "HSE06, without phonons or spin–orbit coupling, but for the values that name the coupling", "program": "dft", "known_error": ""}, "notes": ["The change that spin–orbit coupling makes to the gap is from HSE06 made self-consistent with it.", "HSE06's band edges weren't searched for again with the coupling, so its gap with that may really be narrower.", "Coordinates of k are in the reciprocal axes of the conventional cell."], "caution": "The crystal's structure or ground state is in some doubt; see the notes after the results.", "values": {"band_gap_eV": 3.85, "gap_type": "direct", "valence_top_at": "zone-boundary point k = (0.5, 0, 0)", "conduction_bottom_at": "zone-boundary point k = (0.5, 0, 0)", "least_direct_gap_eV": 3.85, "band_gap_with_spin_orbit_eV": 3.75, "least_direct_gap_with_spin_orbit_eV": 3.75}, "structure": {"cell": {"a": 8.23, "b": 11.599, "c": 9.224, "beta": 112.78}, "sites": [["Rb", "4e", 0.086, 0.2138, 0.4892], ["Cr", "4e", 0.298, 0.6428, 0.4788], ["U", "4e", 0.477, 0.5761, 0.1798], ["O", "4e", 0.0277, 0.6075, 0.7597], ["O", "4e", 0.1026, 0.62, 0.3519], ["O", "4e", 0.2837, 0.4916, 0.145], ["O", "4e", 0.2938, 0.7434, 0.0844], ["O", "4e", 0.3314, 0.1622, 0.2904], ["O", "4e", 0.3666, 0.5292, 0.5932], ["O", "4e", 0.4036, 0.5831, 0.9049], ["O", "4e", 0.4341, 0.6713, 0.3892], ["H", "4e", 0.0237, 0.0324, 0.7775], ["H", "4e", 0.1543, 0.5937, 0.8045], ["H", "4e", 0.4275, 0.6591, 0.8729]], "relaxed_in": "r²SCAN", "starting_structure": "a measured one from the Crystallography Open Database"}, "ground_state": {"method": "r²SCAN", "program": "dft", "energy_above_hull_meV_per_atom": 0, "band_gap_eV": 2.47, "band_gap_with_spin_orbit_eV": 2.2, "magnetic_order": "none"}, "notes_on_the_results": {"notes": ["A uranyl group also absorbs light from about 2.5 eV (Skrodzki et al., 2018, Sci. Rep. 8, 11629), by an excitation within the group, which a band gap leaves out.", "The remaining notes are on the crystal's structure and ground state.", "The ground state's band edges weren't searched for again with spin–orbit coupling, so its gap with that may be too wide."]}, "run_times": {"this_property": ["HSE06 single point with band energies, 2 runs (56 atoms): 3.0 min (6 k-points, bands at 3 k-points) and 7.9 min (12 k-points, bands at 8 k-points) on 32 vCPUs.", "HSE06+SOC single point with band energies (56 atoms, 6 k-points, bands at 3 k-points): 17 min on 32 vCPUs (AMD EPYC).", "Together these used 15 vCPU-hours."]}}